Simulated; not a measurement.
{"material": "GaN/In₀.₀₆₂₅Al₀.₅₆₂₅Ga₀.₃₇₅N on GaN(10−10)", "family": "junctions of wurtzite nitrides and oxides", "design": {"substrate": "GaN", "face": "10-10", "first": "GaN", "second": "In0.0625Al0.5625Ga0.375N"}, "junction": "GaN/In₀.₀₆₂₅Al₀.₅₆₂₅Ga₀.₃₇₅N on GaN(10−10)", "substrate": "GaN", "face": "10-10", "method": "VASP. Each layer is strained to the substrate's lattice and relaxed in r²SCAN+rVV10. Its band edges are HSE06's, plus the shift that spin–orbit coupling gives the valence edge in r²SCAN. A superlattice of the two, relaxed in r²SCAN, lines them up. An alloy's conduction edge is the centre of its lowest unfolded valley.", "check_against_measurements": {"summary": "Against ten measured wurtzite junctions, all with GaN or ZnO as one side, changes in the barrier for holes were worse than predicting none. That comes from ScAlN on GaN, which missed a second-hand value (Jin et al., 2020, as quoted by Lonergan et al., 2026) by 0.79 eV. Our DFT code gives the same barrier within 0.01, and the cause is unchecked. Scandium was left out of these rules after that was seen. The other nine missed by 0.07 on average, where their measured barriers average only 0.11 and none is over 0.25, so they miss the bar too. Of four barriers for electrons, two came out at about half the measured value, and one at over twice it. Larger barriers are unchecked, and the gaps weren't scored.", "properties": {"barrier for electrons": {"bar": "missed, with only four measured junctions against the six needed, which were 0.18 eV off on barriers that average 0.33", "least_change_taken_as_resolved": "0.35 eV"}, "barrier for holes": {"bar": "missed, with an error in a change of 0.25 eV, or 0.09 without one junction with scandium, where predicting no change has 0.17 and the bar is half of that", "least_change_taken_as_resolved": "0.35 eV"}}, "failed": {"barrier for holes, counting one junction with scandium, which was then left out of the family": "an error in a change of 0.25 eV, against a bar of 0.09 and 0.17 for predicting no change"}}, "limits": "The atoms are at rest and the interfaces abrupt. Each layer is taken as coherent and uniform, whether or not it could be grown so. This method's gaps are mostly too small, by up to about 0.3 eV in cubic III–V compounds, 0.5 in cubic II–VI ones and 0.9 in ZnO, so it can close a narrow gap that is really open. An alloy's small cell can split its top valence bands without any strain, which lifts its valence edge. The small cell also mixes the valleys, so the conduction edge can lie 0.3 eV above the cell's lowest level, and is then uncertain by about 0.1.", "definition": "A barrier is the step in energy that a carrier meets in passing from the first layer into the second, as the mean of the superlattice's two interfaces. For electrons it is the second layer's conduction edge less the first's, and for holes the first layer's valence edge less the second's.", "barriers_eV": {"HSE06": {"electrons": 0.371, "holes": 0.219}, "HSE06 with spin–orbit coupling": {"electrons": 0.371, "holes": 0.219}}, "alignment_as_calculated": "of type I, with both carriers in the first layer, though its smaller barrier is near enough to zero for the method's error to change the type", "first_layer": {"material": "GaN", "cell": "four atoms", "unstrained_a_by_Vegards_law_A": 3.182, "mean_strain_in_plane_percent": 0.0, "strain_along_growth_axis_percent": -0.0, "mean_tensile_stress_in_plane_GPa": 0.0, "mean_bond_lengths_A": {"Ga–N": 1.947}, "band_gap_eV": {"HSE06": 3.224, "HSE06 with spin–orbit coupling": 3.222}, "HSE06_valleys_above_conduction_edge_eV": {"Γ": [-0.0], "U": [2.18, 2.18, 2.18], "K": [3.11], "M": [3.15, 3.15, 3.15]}, "r2SCAN_splitting_of_top_two_valence_bands_eV": 0.004, "structure_before_relaxing": {"cell_A": [[5.181, 0.0, 0.0], [0.0, 3.182, 0.0], [0.0, -1.591, 2.756]], "symbols": ["Ga", "N", "Ga", "N"], "positions_A": [[1.295, 0.0, 1.837], [3.238, 0.0, 1.837], [3.886, 1.591, 0.919], [0.648, 1.591, 0.919]]}, "structure_after_relaxing": {"cell_A": [[5.181, 0.0, 0.0], [0.0, 3.182, 0.0], [0.0, -1.591, 2.756]], "symbols": ["Ga", "N", "Ga", "N"], "positions_A": [[1.291, 0.0, 1.837], [3.243, 0.0, 1.837], [3.881, 1.591, 0.919], [0.652, 1.591, 0.919]]}}, "second_layer": {"material": "In0.0625Al0.5625Ga0.375N", "cell": "one special quasirandom structure of 32 atoms", "unstrained_a_by_Vegards_law_A": 3.159, "mean_strain_in_plane_percent": 1.2, "strain_along_growth_axis_percent": -0.7, "mean_tensile_stress_in_plane_GPa": 4.4, "mean_bond_lengths_A": {"Al–N": 1.908, "Ga–N": 1.958, "In–N": 2.099}, "band_gap_eV": {"HSE06": 3.814, "HSE06 with spin–orbit coupling": 3.812}, "HSE06_valleys_above_conduction_edge_eV": {"Γ": [0.0], "U": [1.64, 1.59, 1.64], "K": [2.14], "M": [2.63, 2.45, 2.61]}, "r2SCAN_splitting_of_top_two_valence_bands_by_strain_and_the_cells_low_symmetry_eV": 0.094, "structure_before_relaxing": {"cell_A": [[10.362, 0.0, 0.0], [0.0, 6.364, 0.0], [0.0, -3.182, 5.433]], "symbols": ["Al", "N", "Al", "N", "Al", "N", "Al", "N", "Al", "N", "Ga", "N", "Al", "N", "Ga", "N", "Ga", "N", "Ga", "N", "Ga", "N", "Ga", "N", "Al", "N", "Al", "N", "Al", "N", "In", "N"], "positions_A": [[1.295, 0.0, 1.811], [3.238, 0.0, 1.811], [3.886, 1.591, 0.905], [0.648, 1.591, 0.905], [1.295, -1.591, 4.527], [3.238, -1.591, 4.527], [3.886, 0.0, 3.622], [0.648, 0.0, 3.622], [1.295, 3.182, 1.811], [3.238, 3.182, 1.811], [3.886, 4.773, 0.905], [0.648, 4.773, 0.905], [1.295, 1.591, 4.527], [3.238, 1.591, 4.527], [3.886, 3.182, 3.622], [0.648, 3.182, 3.622], [6.476, 0.0, 1.811], [8.419, 0.0, 1.811], [9.067, 1.591, 0.905], [5.829, 1.591, 0.905], [6.476, -1.591, 4.527], [8.419, -1.591, 4.527], [9.067, 0.0, 3.622], [5.829, 0.0, 3.622], [6.476, 3.182, 1.811], [8.419, 3.182, 1.811], [9.067, 4.773, 0.905], [5.829, 4.773, 0.905], [6.476, 1.591, 4.527], [8.419, 1.591, 4.527], [9.067, 3.182, 3.622], [5.829, 3.182, 3.622]]}, "structure_after_relaxing": {"cell_A": [[10.362, 0.0, 0.0], [0.0, 6.364, 0.0], [0.0, -3.182, 5.433]], "symbols": ["Al", "N", "Al", "N", "Al", "N", "Al", "N", "Al", "N", "Ga", "N", "Al", "N", "Ga", "N", "Ga", "N", "Ga", "N", "Ga", "N", "Ga", "N", "Al", "N", "Al", "N", "Al", "N", "In", "N"], "positions_A": [[1.289, -0.003, 1.806], [3.212, 0.03, 1.819], [3.861, 1.587, 0.912], [0.71, 1.597, 0.909], [1.354, -1.576, 4.534], [3.262, -1.552, 4.542], [3.861, 0.002, 3.615], [0.712, 0.0, 3.633], [1.331, 3.186, 1.794], [3.226, 3.151, 1.774], [3.88, 4.776, 0.91], [0.647, 4.767, 0.909], [1.332, 1.578, 4.538], [3.227, 1.548, 4.509], [3.874, 3.174, 3.621], [0.873, 3.185, 3.633], [6.464, 0.003, 1.809], [8.453, -0.033, 1.781], [9.077, 1.609, 0.909], [5.766, 1.617, 0.942], [6.416, -1.57, 4.535], [8.359, -1.492, 4.575], [9.079, 0.007, 3.634], [5.765, 0.039, 3.634], [6.438, 3.179, 1.791], [8.335, 3.216, 1.684], [9.056, 4.754, 0.898], [5.838, 4.746, 0.899], [6.436, 1.57, 4.534], [8.334, 1.496, 4.61], [9.099, 3.176, 3.629], [5.866, 3.143, 3.609]]}}, "superlattice_before_relaxing": {"cell_A": [[10.362, 0.0, 0.0], [0.0, 6.364, 0.0], [0.0, 0.0, 21.889]], "symbols": ["Ga", "N", "Ga", "N", "Ga", "N", "Ga", "N", "Ga", "N", "Ga", "N", "Ga", "N", "Ga", "N", "Ga", "N", "Ga", "N", "Ga", "N", "Ga", "N", "Ga", "N", "Ga", "N", "Ga", "N", "Ga", "N", "Ga", "N", "Ga", "N", "Ga", "N", "Ga", "N", "Ga", "N", "Ga", "N", "Ga", "N", "Ga", "N", "Ga", "N", "Ga", "N", "Ga", "N", "Ga", "N", "Ga", "N", "Ga", "N", "Ga", "N", "Ga", "N", "Al", "N", "Al", "N", "Al", "N", "Al", "N", "Al", "N", "Ga", "N", "Al", "N", "Ga", "N", "Ga", "N", "Ga", "N", "Ga", "N", "Ga", "N", "Al", "N", "Al", "N", "Al", "N", "In", "N", "Al", "N", "Al", "N", "Al", "N", "Al", "N", "Al", "N", "Ga", "N", "Al", "N", "Ga", "N", "Ga", "N", "Ga", "N", "Ga", "N", "Ga", "N", "Al", "N", "Al", "N", "Al", "N", "In", "N"], "positions_A": [[1.291, 0.0, 1.837], [3.243, -0.0, 1.837], [3.881, 1.591, 0.919], [0.652, 1.591, 0.919], [1.291, 4.773, 4.593], [3.243, 4.773, 4.593], [3.881, 6.364, 3.674], [0.652, 0.0, 3.674], [1.291, 3.182, 7.348], [3.243, 3.182, 7.348], [3.881, 4.773, 6.43], [0.652, 4.773, 6.43], [1.291, 1.591, 10.104], [3.243, 1.591, 10.104], [3.881, 3.182, 9.185], [0.652, 3.182, 9.186], [1.291, 3.182, 1.837], [3.243, 3.182, 1.837], [3.881, 4.773, 0.919], [0.652, 4.773, 0.919], [1.291, 1.591, 4.593], [3.243, 1.591, 4.593], [3.881, 3.182, 3.674], [0.652, 3.182, 3.674], [1.291, 0.0, 7.348], [3.243, -0.0, 7.348], [3.881, 1.591, 6.43], [0.652, 1.591, 6.43], [1.291, 4.773, 10.104], [3.243, 4.773, 10.104], [3.881, 6.364, 9.185], [0.652, -0.0, 9.186], [6.472, 0.0, 1.837], [8.424, -0.0, 1.837], [9.062, 1.591, 0.919], [5.833, 1.591, 0.919], [6.472, 4.773, 4.593], [8.424, 4.773, 4.593], [9.062, 6.364, 3.674], [5.833, 0.0, 3.674], [6.472, 3.182, 7.348], [8.424, 3.182, 7.348], [9.062, 4.773, 6.43], [5.833, 4.773, 6.43], [6.472, 1.591, 10.104], [8.424, 1.591, 10.104], [9.062, 3.182, 9.185], [5.833, 3.182, 9.186], [6.472, 3.182, 1.837], [8.424, 3.182, 1.837], [9.062, 4.773, 0.919], [5.833, 4.773, 0.919], [6.472, 1.591, 4.593], [8.424, 1.591, 4.593], [9.062, 3.182, 3.674], [5.833, 3.182, 3.674], [6.472, 0.0, 7.348], [8.424, -0.0, 7.348], [9.062, 1.591, 6.43], [5.833, 1.591, 6.43], [6.472, 4.773, 10.104], [8.424, 4.773, 10.104], [9.062, 6.364, 9.185], [5.833, -0.0, 9.186], [1.289, 6.361, 12.829], [3.212, 0.03, 12.842], [3.861, 1.587, 11.934], [0.71, 1.597, 11.932], [1.354, 4.788, 15.557], [3.262, 4.812, 15.564], [3.861, 0.002, 14.638], [0.712, 0.0, 14.656], [1.331, 3.186, 12.816], [3.226, 3.151, 12.797], [3.88, 4.776, 11.933], [0.647, 4.767, 11.931], [1.332, 1.578, 15.561], [3.227, 1.548, 15.532], [3.874, 3.174, 14.644], [0.873, 3.185, 14.655], [6.464, 0.003, 12.832], [8.453, 6.331, 12.804], [9.077, 1.609, 11.931], [5.766, 1.617, 11.964], [6.416, 4.794, 15.558], [8.359, 4.872, 15.597], [9.079, 0.007, 14.657], [5.765, 0.039, 14.657], [6.438, 3.179, 12.814], [8.335, 3.216, 12.707], [9.056, 4.754, 11.921], [5.838, 4.746, 11.922], [6.436, 1.57, 15.557], [8.334, 1.496, 15.633], [9.099, 3.176, 14.652], [5.866, 3.143, 14.632], [1.289, 3.179, 18.262], [3.212, 3.212, 18.275], [3.861, 4.769, 17.367], [0.71, 4.779, 17.365], [1.354, 1.606, 20.99], [3.262, 1.63, 20.997], [3.861, 3.184, 20.071], [0.712, 3.182, 20.089], [1.331, 0.004, 18.249], [3.226, 6.333, 18.23], [3.88, 1.594, 17.366], [0.647, 1.585, 17.364], [1.332, 4.76, 20.994], [3.227, 4.73, 20.965], [3.874, 6.356, 20.077], [0.873, 0.003, 20.088], [6.464, 3.185, 18.265], [8.453, 3.149, 18.237], [9.077, 4.791, 17.365], [5.766, 4.799, 17.398], [6.416, 1.612, 20.991], [8.359, 1.69, 21.03], [9.079, 3.189, 20.09], [5.765, 3.221, 20.09], [6.438, 6.361, 18.247], [8.335, 0.034, 18.14], [9.056, 1.572, 17.354], [5.838, 1.564, 17.355], [6.436, 4.752, 20.99], [8.334, 4.678, 21.066], [9.099, 6.358, 20.085], [5.866, 6.325, 20.065]]}, "superlattice_after_relaxing": {"cell_A": [[10.362, 0.0, 0.0], [0.0, 6.364, 0.0], [0.0, 0.0, 21.889]], "symbols": ["Ga", "N", "Ga", "N", "Ga", "N", "Ga", "N", "Ga", "N", "Ga", "N", "Ga", "N", "Ga", "N", "Ga", "N", "Ga", "N", "Ga", "N", "Ga", "N", "Ga", "N", "Ga", "N", "Ga", "N", "Ga", "N", "Ga", "N", "Ga", "N", "Ga", "N", "Ga", "N", "Ga", "N", "Ga", "N", "Ga", "N", "Ga", "N", "Ga", "N", "Ga", "N", "Ga", "N", "Ga", "N", "Ga", "N", "Ga", "N", "Ga", "N", "Ga", "N", "Al", "N", "Al", "N", "Al", "N", "Al", "N", "Al", "N", "Ga", "N", "Al", "N", "Ga", "N", "Ga", "N", "Ga", "N", "Ga", "N", "Ga", "N", "Al", "N", "Al", "N", "Al", "N", "In", "N", "Al", "N", "Al", "N", "Al", "N", "Al", "N", "Al", "N", "Ga", "N", "Al", "N", "Ga", "N", "Ga", "N", "Ga", "N", "Ga", "N", "Ga", "N", "Al", "N", "Al", "N", "Al", "N", "In", "N"], "positions_A": [[1.287, -0.003, 1.804], [3.241, -0.003, 1.826], [3.874, 1.596, 0.915], [0.675, 1.593, 0.852], [1.296, 4.775, 4.586], [3.247, 4.776, 4.597], [3.883, 6.364, 3.667], [0.657, -0.0, 3.654], [1.296, 3.182, 7.358], [3.247, 3.18, 7.36], [3.883, 4.774, 6.437], [0.66, 4.774, 6.431], [1.305, 1.592, 10.131], [3.265, 1.588, 10.15], [3.883, 3.18, 9.202], [0.658, 3.18, 9.203], [1.29, 3.185, 1.812], [3.241, 3.184, 1.843], [3.885, 4.766, 0.914], [0.664, 4.771, 0.846], [1.296, 1.59, 4.585], [3.247, 1.589, 4.594], [3.882, 3.183, 3.678], [0.658, 3.183, 3.661], [1.298, 0.002, 7.356], [3.249, 0.003, 7.357], [3.884, 1.592, 6.433], [0.658, 1.592, 6.43], [1.283, 4.775, 10.134], [3.236, 4.778, 10.106], [3.882, 6.368, 9.196], [0.661, 0.005, 9.2], [6.474, -0.006, 1.83], [8.434, -0.003, 1.845], [9.071, 1.612, 0.964], [5.82, 1.59, 0.937], [6.473, 4.774, 4.597], [8.426, 4.777, 4.606], [9.065, 6.363, 3.683], [5.837, -0.003, 3.671], [6.475, 3.184, 7.352], [8.429, 3.186, 7.35], [9.068, 4.775, 6.433], [5.835, 4.774, 6.434], [6.463, 1.593, 10.112], [8.419, 1.582, 10.067], [9.063, 3.188, 9.186], [5.839, 3.188, 9.19], [6.472, 3.186, 1.84], [8.428, 3.183, 1.893], [9.059, 4.748, 0.946], [5.838, 4.772, 0.888], [6.473, 1.59, 4.592], [8.427, 1.587, 4.605], [9.068, 3.183, 3.706], [5.833, 3.185, 3.678], [6.474, 0.0, 7.354], [8.426, -0.001, 7.342], [9.067, 1.591, 6.436], [5.837, 1.592, 6.432], [6.486, 4.775, 10.116], [8.452, 4.79, 10.115], [9.068, 6.364, 9.166], [5.837, -0.002, 9.194], [1.288, 6.364, 12.859], [3.21, 0.036, 12.853], [3.867, 1.582, 11.94], [0.682, 1.596, 11.998], [1.347, 4.786, 15.562], [3.258, 4.811, 15.561], [3.857, 0.005, 14.644], [0.708, 0.001, 14.675], [1.33, 3.186, 12.838], [3.225, 3.15, 12.791], [3.873, 4.785, 11.939], [0.632, 4.771, 12.002], [1.326, 1.581, 15.567], [3.222, 1.551, 15.531], [3.874, 3.175, 14.641], [0.863, 3.185, 14.668], [6.46, 0.009, 12.841], [8.441, 6.332, 12.799], [9.068, 1.585, 11.885], [5.776, 1.618, 11.948], [6.416, 4.792, 15.554], [8.36, 4.861, 15.586], [9.076, 0.005, 14.652], [5.761, 0.042, 14.663], [6.435, 3.175, 12.804], [8.326, 3.217, 12.633], [9.063, 4.78, 11.892], [5.829, 4.75, 11.956], [6.437, 1.571, 15.558], [8.334, 1.502, 15.622], [9.086, 3.172, 14.603], [5.869, 3.14, 14.626], [1.285, 3.178, 18.251], [3.21, 3.215, 18.265], [3.859, 4.769, 17.361], [0.705, 4.777, 17.363], [1.341, 1.604, 20.962], [3.242, 1.633, 20.951], [3.859, 3.187, 20.056], [0.71, 3.183, 20.071], [1.323, 0.003, 18.239], [3.221, 6.33, 18.221], [3.877, 1.593, 17.364], [0.643, 1.586, 17.363], [1.341, 4.759, 20.961], [3.233, 4.727, 20.962], [3.874, 6.355, 20.067], [0.862, -0.001, 20.071], [6.462, 3.183, 18.263], [8.45, 3.143, 18.24], [9.073, 4.784, 17.361], [5.765, 4.798, 17.394], [6.426, 1.61, 20.985], [8.364, 1.698, 21.072], [9.08, 3.181, 20.095], [5.759, 3.216, 20.089], [6.438, 6.36, 18.243], [8.337, 0.033, 18.145], [9.054, 1.571, 17.349], [5.837, 1.562, 17.353], [6.423, 4.75, 20.984], [8.306, 4.659, 21.058], [9.087, 6.356, 20.107], [5.865, 6.326, 20.059]]}, "run_times": ["r²SCAN+rVV10 relaxation of a strained layer in VASP, 2 runs (4 to 32 atoms): 87 to 914 s each on 16 vCPUs (AMD EPYC, Intel Xeon).", "r²SCAN and HSE06 levels of a strained layer in VASP, 2 runs (4 to 32 atoms): 257 to 1,975 s each on 16 vCPUs (AMD EPYC).", "r²SCAN levels of a strained layer, without and with spin–orbit coupling, in VASP, 2 runs (4 to 32 atoms): 47 to 506 s each on 16 vCPUs (AMD EPYC).", "r²SCAN relaxation of the superlattice in VASP (128 atoms): 1,634 s on 60 vCPUs (AMD EPYC)."]}